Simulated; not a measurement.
{"series": "on amorphous SiO₂ with 4.1 OH per nm²: first a precursor of Mo binds at O–H and loses Cl as HCl; and in this step the grafted group loses Cl as HCl to another O–H", "what_changes": "the rest of the precursor", "about": "These values are gathered from the members' own records, and the series may have further members that aren't given here. A pair of members is compared in the methods that have both. The methods disagree on it if two put it in opposite orders, each by more than any stated margin, and it's otherwise too close to tell if one is within that margin. Signs are counted likewise. A percentage is null where the mean size is within the margin. Agreement between methods doesn't show that they're right.", "quantities": [{"quantity": "the barrier from the lowest earlier minimum on the surface to the saddle, in eV", "methods_and_checks": ["Plane-wave PAW DFT on slabs in the DFT code, with no zero-point terms. A learned potential proposed the structures, r²SCAN+rVV10 converged them, and any other method is a single point on those. This sort of step missed our check against measurements. Against 4 measured apparent activation energies, of silanes with silica's OH and of water with Al–CH₃, with zero-point terms added, r²SCAN+rVV10 was off by 0.27 eV on average (31% of their mean size), and too low in 2. On the same structures the error was 0.26 eV (30%) in HSE06-D3(BJ), 0.28 eV (33%) in rev-vdW-DF2, 0.48 eV (56%) in RPBE. Of 5 differences over 0.3 eV between those cases, r²SCAN+rVV10 had the right sign in 3, and was off by 0.45 eV (55%) on average. One reference was measured in supercritical CO₂, and one is our slope through two measured rates. No barrier of a metal precursor, or on a nitride, was checked. As a rough test of energies, one molecule's ligand exchanges in r²SCAN+rVV10 released this share of a whole cycle's measured heat, which includes the film's condensation: 72% for Al₂O₃. RPBE has no dispersion term, so can put a state that dispersion binds, as it does a large adsorbed molecule, far too high. The methods' agreement is therefore also counted without it. A value “on a cluster” is a hybrid's on the slab, corrected to the named method on a cluster that is cut from it, and so isn't independent of that hybrid's."], "members": [{"member": "MoCl₅", "note": "Its own record lists a doubt. Its first exchange was kept to paired silanols, and so may be at another site than that exchange's own record has. Its path starts with a bond already parted, so its barrier may be only a later part's. It lies at whichever site of one amorphous patch its own search chose, so a difference from another member can be that of their sites.", "r²SCAN+rVV10": 0.55, "CCSD(T) on a cluster": 0.69, "HSE06-D3(BJ)": 0.61, "rev-vdW-DF2": 0.53, "RPBE": 0.71, "ωB97M-V on a cluster": 0.67}, {"member": "MoOCl₄", "note": "Its first exchange was kept to paired silanols, and so may be at another site than that exchange's own record has. It lies at whichever site of one amorphous patch its own search chose, so a difference from another member can be that of their sites.", "r²SCAN+rVV10": 1.11, "CCSD(T) on a cluster": 1.22, "HSE06-D3(BJ)": 1.1, "rev-vdW-DF2": 1.03, "RPBE": 0.88, "ωB97M-V": 1.23}], "agreement": {"margin": 0.03, "all methods but CCSD(T) on a cluster and RPBE and ωB97M-V on a cluster": {"on_each_member's_sign": {"agree": 2, "disagree": 0}, "on_each_pair's_order": {"agree": 1, "disagree": 0}}, "all methods": {"on_each_member's_sign": {"agree": 2, "disagree": 0}, "on_each_pair's_order": {"agree": 1, "disagree": 0}}, "HSE06-D3(BJ) against r²SCAN+rVV10": {"on_each_member's_sign": {"agree": 2, "disagree": 0}, "on_each_pair's_order": {"agree": 1, "disagree": 0}, "mean_difference": 0.025, "mean_absolute_difference_as_percent_of_the_mean_size": 4.2, "mean_absolute_difference_in_changes_between_members_as_percent_of_their_mean_size": 12.5}, "rev-vdW-DF2 against r²SCAN+rVV10": {"on_each_member's_sign": {"agree": 2, "disagree": 0}, "on_each_pair's_order": {"agree": 1, "disagree": 0}, "mean_difference": -0.05, "mean_absolute_difference_as_percent_of_the_mean_size": 6.0, "mean_absolute_difference_in_changes_between_members_as_percent_of_their_mean_size": 10.7}, "CCSD(T) on a cluster against r²SCAN+rVV10": {"on_each_member's_sign": {"agree": 2, "disagree": 0}, "on_each_pair's_order": {"agree": 1, "disagree": 0}, "mean_difference": 0.125, "mean_absolute_difference_as_percent_of_the_mean_size": 15.1, "mean_absolute_difference_in_changes_between_members_as_percent_of_their_mean_size": 5.4}, "RPBE against r²SCAN+rVV10": {"on_each_member's_sign": {"agree": 2, "disagree": 0}, "on_each_pair's_order": {"agree": 1, "disagree": 0}, "mean_difference": -0.035, "mean_absolute_difference_as_percent_of_the_mean_size": 23.5, "mean_absolute_difference_in_changes_between_members_as_percent_of_their_mean_size": 69.6}}}, {"quantity": "the largest rise on the whole way from the reactants to the products, any desorption included, in eV", "methods_and_checks": ["Plane-wave PAW DFT on slabs in the DFT code, with no zero-point terms. A learned potential proposed the structures, r²SCAN+rVV10 converged them, and any other method is a single point on those. This sort of step missed our check against measurements. Against 4 measured apparent activation energies, of silanes with silica's OH and of water with Al–CH₃, with zero-point terms added, r²SCAN+rVV10 was off by 0.27 eV on average (31% of their mean size), and too low in 2. On the same structures the error was 0.26 eV (30%) in HSE06-D3(BJ), 0.28 eV (33%) in rev-vdW-DF2, 0.48 eV (56%) in RPBE. Of 5 differences over 0.3 eV between those cases, r²SCAN+rVV10 had the right sign in 3, and was off by 0.45 eV (55%) on average. One reference was measured in supercritical CO₂, and one is our slope through two measured rates. No barrier of a metal precursor, or on a nitride, was checked. As a rough test of energies, one molecule's ligand exchanges in r²SCAN+rVV10 released this share of a whole cycle's measured heat, which includes the film's condensation: 72% for Al₂O₃. RPBE has no dispersion term, so can put a state that dispersion binds, as it does a large adsorbed molecule, far too high. The methods' agreement is therefore also counted without it. A value “on a cluster” is a hybrid's on the slab, corrected to the named method on a cluster that is cut from it, and so isn't independent of that hybrid's."], "members": [{"member": "MoCl₅", "note": "Its own record lists a doubt. Its first exchange was kept to paired silanols, and so may be at another site than that exchange's own record has. Its path starts with a bond already parted, so its barrier may be only a later part's. It lies at whichever site of one amorphous patch its own search chose, so a difference from another member can be that of their sites.", "r²SCAN+rVV10": 0.97, "CCSD(T) on a cluster": 0.84, "HSE06-D3(BJ)": 0.85, "rev-vdW-DF2": 0.89, "RPBE": 0.71, "ωB97M-V on a cluster": 0.84}, {"member": "MoOCl₄", "note": "Its first exchange was kept to paired silanols, and so may be at another site than that exchange's own record has. It lies at whichever site of one amorphous patch its own search chose, so a difference from another member can be that of their sites.", "r²SCAN+rVV10": 1.11, "CCSD(T) on a cluster": 1.22, "HSE06-D3(BJ)": 1.1, "rev-vdW-DF2": 1.03, "RPBE": 0.88, "ωB97M-V": 1.23}], "agreement": {"margin": 0.03, "all methods but CCSD(T) on a cluster and RPBE and ωB97M-V on a cluster": {"on_each_member's_sign": {"agree": 2, "disagree": 0}, "on_each_pair's_order": {"agree": 1, "disagree": 0}}, "all methods": {"on_each_member's_sign": {"agree": 2, "disagree": 0}, "on_each_pair's_order": {"agree": 1, "disagree": 0}}, "HSE06-D3(BJ) against r²SCAN+rVV10": {"on_each_member's_sign": {"agree": 2, "disagree": 0}, "on_each_pair's_order": {"agree": 1, "disagree": 0}, "mean_difference": -0.065, "mean_absolute_difference_as_percent_of_the_mean_size": 6.2, "mean_absolute_difference_in_changes_between_members_as_percent_of_their_mean_size": 78.6}, "rev-vdW-DF2 against r²SCAN+rVV10": {"on_each_member's_sign": {"agree": 2, "disagree": 0}, "on_each_pair's_order": {"agree": 1, "disagree": 0}, "mean_difference": -0.08, "mean_absolute_difference_as_percent_of_the_mean_size": 7.7, "mean_absolute_difference_in_changes_between_members_as_percent_of_their_mean_size": 0.0}, "CCSD(T) on a cluster against r²SCAN+rVV10": {"on_each_member's_sign": {"agree": 2, "disagree": 0}, "on_each_pair's_order": {"agree": 1, "disagree": 0}, "mean_difference": -0.01, "mean_absolute_difference_as_percent_of_the_mean_size": 11.5, "mean_absolute_difference_in_changes_between_members_as_percent_of_their_mean_size": 171.4}, "RPBE against r²SCAN+rVV10": {"on_each_member's_sign": {"agree": 2, "disagree": 0}, "on_each_pair's_order": {"agree": 1, "disagree": 0}, "mean_difference": -0.245, "mean_absolute_difference_as_percent_of_the_mean_size": 23.6, "mean_absolute_difference_in_changes_between_members_as_percent_of_their_mean_size": 21.4}}}, {"quantity": "the reaction energy, in eV", "methods_and_checks": ["Plane-wave PAW DFT on slabs in the DFT code, with no zero-point terms. A learned potential proposed the structures, r²SCAN+rVV10 converged them, and any other method is a single point on those. This sort of step missed our check against measurements. Against 4 measured apparent activation energies, of silanes with silica's OH and of water with Al–CH₃, with zero-point terms added, r²SCAN+rVV10 was off by 0.27 eV on average (31% of their mean size), and too low in 2. On the same structures the error was 0.26 eV (30%) in HSE06-D3(BJ), 0.28 eV (33%) in rev-vdW-DF2, 0.48 eV (56%) in RPBE. Of 5 differences over 0.3 eV between those cases, r²SCAN+rVV10 had the right sign in 3, and was off by 0.45 eV (55%) on average. One reference was measured in supercritical CO₂, and one is our slope through two measured rates. No barrier of a metal precursor, or on a nitride, was checked. As a rough test of energies, one molecule's ligand exchanges in r²SCAN+rVV10 released this share of a whole cycle's measured heat, which includes the film's condensation: 72% for Al₂O₃. RPBE has no dispersion term, so can put a state that dispersion binds, as it does a large adsorbed molecule, far too high. The methods' agreement is therefore also counted without it. A value “on a cluster” is a hybrid's on the slab, corrected to the named method on a cluster that is cut from it, and so isn't independent of that hybrid's."], "members": [{"member": "MoCl₅", "note": "Its own record lists a doubt. Its first exchange was kept to paired silanols, and so may be at another site than that exchange's own record has. Its path starts with a bond already parted, so its barrier may be only a later part's. It lies at whichever site of one amorphous patch its own search chose, so a difference from another member can be that of their sites.", "r²SCAN+rVV10": 0.97, "CCSD(T) on a cluster": 0.84, "HSE06-D3(BJ)": 0.85, "rev-vdW-DF2": 0.89, "RPBE": 0.47, "ωB97M-V on a cluster": 0.84}, {"member": "MoOCl₄", "note": "Its first exchange was kept to paired silanols, and so may be at another site than that exchange's own record has. It lies at whichever site of one amorphous patch its own search chose, so a difference from another member can be that of their sites.", "r²SCAN+rVV10": 0.7, "CCSD(T) on a cluster": 0.63, "HSE06-D3(BJ)": 0.59, "rev-vdW-DF2": 0.58, "RPBE": 0.19, "ωB97M-V": 0.62}], "agreement": {"margin": 0.03, "all methods but CCSD(T) on a cluster and RPBE and ωB97M-V on a cluster": {"on_each_member's_sign": {"agree": 2, "disagree": 0}, "on_each_pair's_order": {"agree": 1, "disagree": 0}}, "all methods": {"on_each_member's_sign": {"agree": 2, "disagree": 0}, "on_each_pair's_order": {"agree": 1, "disagree": 0}}, "HSE06-D3(BJ) against r²SCAN+rVV10": {"on_each_member's_sign": {"agree": 2, "disagree": 0}, "on_each_pair's_order": {"agree": 1, "disagree": 0}, "mean_difference": -0.115, "mean_absolute_difference_as_percent_of_the_mean_size": 13.8, "mean_absolute_difference_in_changes_between_members_as_percent_of_their_mean_size": 3.7}, "rev-vdW-DF2 against r²SCAN+rVV10": {"on_each_member's_sign": {"agree": 2, "disagree": 0}, "on_each_pair's_order": {"agree": 1, "disagree": 0}, "mean_difference": -0.1, "mean_absolute_difference_as_percent_of_the_mean_size": 12.0, "mean_absolute_difference_in_changes_between_members_as_percent_of_their_mean_size": 14.8}, "CCSD(T) on a cluster against r²SCAN+rVV10": {"on_each_member's_sign": {"agree": 2, "disagree": 0}, "on_each_pair's_order": {"agree": 1, "disagree": 0}, "mean_difference": -0.1, "mean_absolute_difference_as_percent_of_the_mean_size": 12.0, "mean_absolute_difference_in_changes_between_members_as_percent_of_their_mean_size": 22.2}, "RPBE against r²SCAN+rVV10": {"on_each_member's_sign": {"agree": 2, "disagree": 0}, "on_each_pair's_order": {"agree": 1, "disagree": 0}, "mean_difference": -0.505, "mean_absolute_difference_as_percent_of_the_mean_size": 60.5, "mean_absolute_difference_in_changes_between_members_as_percent_of_their_mean_size": 3.7}}}]}